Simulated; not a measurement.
{"formula": "SnBi3", "space_group": "Pmm2", "property": "relaxed structure and formation energy", "method": {"name": "r²SCAN+rVV10", "program": "our DFT code"}, "notes": ["The values with spin–orbit coupling rest on a further run, with no atom moved. All the others leave it out. In our tests on six compounds, our DFT code and VASP differed by 0.01 eV per atom on average in the coupling's effect on the formation energy.", "The hull is built from a list of measured and predicted phases of these elements, in the same method. Most of those were relaxed by a learned potential and then loosely by DFT, which in a few left the potential's cell as it was.", "Without spin–orbit coupling, which lowers free atoms of Tl, Pb, Bi and Po, the cohesive energy is too high.", "The states at the Fermi level are averaged over about 0.1 eV.", "A label such as Bi1 counts that element's sites, in the structure's order.", "The formation energy is relative to grey Sn and rhombohedral Bi."], "caution": "Some of these results are doubtful; see the notes after them.", "structure": {"cell": {"a": 4.423, "b": 6.319, "c": 4.768}, "sites": [["Sn", "1a", 0, 0, 0], ["Bi", "1b", 0, 0.5, 0.072], ["Bi", "1c", 0.5, 0, 0.567], ["Bi", "1d", 0.5, 0.5, 0.5106]], "relaxed_in": "r²SCAN+rVV10", "before_relaxation": {"source": "a calculated one from the Alexandria database", "space_group": "Pmm2", "cell": {"a": 4.67, "b": 6.054, "c": 4.797}, "sites": [["Sn", "1a", 0, 0, 0], ["Bi", "1b", 0, 0.5, 0.2441], ["Bi", "1c", 0.5, 0, 0.5743], ["Bi", "1d", 0.5, 0.5, 0.8052]]}}, "values": {"formation_energy_eV_per_atom": 0.067, "energy_above_hull_meV_per_atom": 67, "cohesive_energy_eV_per_atom": 2.71, "band_gap_eV": 0.0, "states_at_fermi_level_per_eV_per_atom": 0.41, "unenhanced_sommerfeld_coefficient_mJ_per_K2_per_mol_of_atoms": 0.98, "density_g_per_cm3": 9.29, "volume_Å3_per_atom": 33.32, "magnetic_order": "none", "formation_energy_with_spin_orbit_eV_per_atom": 0.08, "band_gap_with_spin_orbit_eV": 0.0, "states_at_fermi_level_with_spin_orbit_per_eV_per_atom": 0.53, "dimensions_of_bonding": 3, "is_polar": true, "nearest_neighbours_Å": {"Sn–Bi": 3.03, "Bi–Bi": 3.04}, "neighbours": {"Sn": "6 Bi (2 at 3.03, 2 at 3.18 and 2 at 3.49 Å) [octahedron, uneven bonds, angles 79 to 94°]", "Bi1": "4 Bi (2 at 3.04 and 2 at 3.47 Å) and 2 Sn at 3.18 Å", "Bi2": "4 Sn (2 at 3.03 and 2 at 3.49 Å) and 2 Bi at 3.17 Å", "Bi3": "6 Bi (2 at 3.04, 2 at 3.17 and 2 at 3.47 Å) [octahedron, uneven bonds, angles 79 to 94°]"}, "lowest_mixture_of_other_formulas": [{"formula": "Bi", "share_of_atoms": 0.75}, {"formula": "Sn", "share_of_atoms": 0.25}], "energy_above_that_mixture_meV_per_atom": 67}, "notes_on_the_results": {"notes": ["DFT reaches this structure both by itself and after a learned potential has taken the relaxation's first steps. No distortion of lower symmetry was looked for, except any that an order of spins or orbitals brings, so the crystal may be unstable against one.", "The crystal's relaxation moved far from the starting structure.", "Another structure of this formula, one built by analogy with a form of SnP₃, in space group R-3m, lies 5 meV per atom below the crystal, which counts as a tie, and has nearly the same volume.", "No lower state came from starting with parallel or opposed spins."], "on_the_method": {"known_error": "On compounds with a large volume per atom in our tests, it missed measured formation enthalpies by 0.06 eV per atom and volumes by 1.7% on average. Its competing phases and elements may have used any of our builds. Put on one zero, their energies agreed within 0.13 meV per atom in nine of ten, but about one magnetic run in fifty ended in another state."}}, "run_times": {"relaxation_and_ground_state": ["The learned potential PET-MAD, first guess at the structure, which DFT may not use (4 atoms): 10 s on 4 vCPUs (Intel Xeon).", "Our DFT code, r²SCAN+rVV10 single point, 13 runs: from 9 s (4 atoms, 240 k-points, light settings) to 24 s (8 atoms, 120 k-points, spin-polarised, light settings) on 4 vCPUs (Intel Xeon), summing to 3.4 min.", "Our DFT code, r²SCAN+rVV10 relaxation, 4 runs (4 atoms): from 13 s (96 k-points, 5 steps) to 42 s (300 k-points, 10 steps) on 4 vCPUs (Intel Xeon), summing to 1.7 min.", "Our DFT code, r²SCAN+rVV10 relaxation, 2 runs (4 atoms): 56 s (1,540 k-points, 9 steps) and 2.1 min (1,600 k-points, 20 steps) on 16 vCPUs (Intel Xeon).", "Our DFT code, r²SCAN+rVV10 single point with band energies (4 atoms, 336 k-points, bands at 294 k-points): 13 s on 16 vCPUs (Intel Xeon).", "Our DFT code, r²SCAN+rVV10 single point with density of states (4 atoms, 1,300 k-points): 8 s on 16 vCPUs (AMD EPYC).", "Our DFT code, r²SCAN+rVV10+SOC single point with density of states (4 atoms, 1,300 k-points): 57 s on 16 vCPUs (Intel Xeon).", "Together these used 91 vCPU-minutes."]}}